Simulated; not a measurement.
{"formula": "LiBaScBr6", "space_group": "P-31c", "property": "band gap", "method": {"name": "HSE06, without phonons or spin–orbit coupling, but for the values that name the coupling", "program": "dft"}, "notes": ["HSE06's band edges were sought on its k-mesh, at points where the ground state's bands lie at or near their edges, and where its own levels pointed to a narrower gap. So a place that symmetry doesn't fix is usually taken from those bands, and is only rough.", "The change that spin–orbit coupling makes to the gap is from HSE06 made self-consistent with it.", "Coordinates of k are in the reciprocal axes of the conventional cell."], "values": {"band_gap_eV": 4.74, "gap_type": "indirect, but nearly direct", "valence_top_at": "near k = (0.28, 0.06, 0)", "conduction_bottom_at": "M", "least_direct_gap_eV": 4.75, "least_direct_gap_at": "Γ", "band_gap_with_spin_orbit_eV": 4.58, "gap_type_with_spin_orbit": "direct", "valence_top_with_spin_orbit_at": "Γ", "conduction_bottom_with_spin_orbit_at": "Γ", "least_direct_gap_with_spin_orbit_eV": 4.58}, "structure": {"cell": {"a": 6.969, "c": 13.656}, "sites": [["Li", "2c", "1/3", "2/3", 0.25], ["Ba", "2b", 0, 0, 0], ["Sc", "2d", "2/3", "1/3", 0.25], ["Br", "12i", 0.0067, 0.3755, 0.6378]], "relaxed_in": "r²SCAN+rVV10", "starting_structure": "a calculated one from the Alexandria database"}, "ground_state": {"method": "r²SCAN+rVV10", "program": "dft", "energy_above_hull_meV_per_atom": 50, "band_gap_eV": 3.73, "magnetic_order": "none"}, "notes_on_the_results": {"notes": ["At their nearest, the two edges' k-points lie 0.21 Å⁻¹ apart."], "on_the_method": {"known_error": "In our tests on ten ionic halides to which it gave 4 to 6 eV, HSE06 was 1.1 to 2.6 eV narrower than the measured band gap."}}, "run_times": {"this_property": ["HSE06 single point with band energies (18 atoms, 12 k-points, bands at 3 k-points): 36 s on 16 vCPUs (Intel Xeon).", "r²SCAN+SOC single point with band energies (18 atoms, 12 k-points, with a search for the band edges over many further k-points): 18 s on 16 vCPUs (Intel Xeon).", "HSE06+SOC single point with band energies (18 atoms, 12 k-points, bands at 1 k-point): 1.9 min on 32 vCPUs (Intel Xeon).", "r²SCAN single point, 2 runs (18 atoms): 19 s (32 k-points) and 36 s (75 k-points) on 4 vCPUs (Intel Xeon).", "r²SCAN single point with band energies, 2 runs (18 atoms, 32 k-points): 9 s (bands at 29 k-points) and 11 s (bands at 34 k-points) on 16 vCPUs (Intel Xeon).", "r²SCAN single point with band energies (18 atoms, 32 k-points, bands at 12 k-points): 31 s on 4 vCPUs (Intel Xeon).", "Together these used 85 vCPU-minutes."]}}